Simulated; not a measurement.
{"material": "amorphous Hf₅₆Ti₄₄ oxide", "nominal_atomic_percent": {"Hf": 18.67, "O": 66.67, "Ti": 14.67}, "how_its_cells_were_made": "The learned potential PET-MAD-S 1.6 cooled 6 melts of about 102 atoms (starting temperature 3900 to 4400 K) at 87 to 97 K/ps, with its pressure corrected to DFT's, to 45% of their starting temperature, and then to 300 K in a few ps. VASP, in r²SCAN+rVV10 without spin, then relaxed each glass's atoms and volume at 0 K. Springs kept the hot anions from pairing. So fast a quench leaves more disorder than a real glass has, and the composition may really crystallise or unmix.", "cells": 5, "density": {"method": "The volume that VASP's r²SCAN+rVV10 gave after the learned potential's quench.", "known_error": "It was 4% from the measured density (root mean square) in 45 oxide glasses and dense films.", "g_per_cm3": 7.11}, "thermal_conductivity": {"method": "Calculated by the harmonic theory of Allen and Feldman, in r²SCAN+rVV10 without spin, by our plane-wave PAW DFT code. That relaxed each cell's atoms again at its volume, to 0.003 eV/Å, and found its force constants by perturbation theory, at 500 eV and Γ. They were interpolated to 4×4×4 wavevectors, with the long-ranged forces of the Born charges. A mode's diffusivity sums its couplings to the others by the heat flux, and we gave that sum's delta function a Gaussian's standard deviation of 1.2 meV, which is four spacings of the lower half of the modes. The modes have Bose–Einstein statistics, and the structure is frozen at every temperature. Anharmonicity, the long free paths of sound waves, any electrons' heat and a film's interfaces are left out.", "known_error": "It usually reads low, and it failed its check on films. For about 55 bulk oxide glasses at room temperature, it gave a median 0.8 of the measured value, and 0.65 to 1.1 for eight in ten. About a quarter of those were measured as diffusivities, which we multiplied by our own heat capacities. For 19 oxide and nitride films the median was 0.8 too, but that range was 0.5 to 1.6, and it predicted the changes between one laboratory's films no better than assuming none. In–Zn and In–Ga–Zn oxides read 0.45 to 0.75, and no oxide of Hf or Zr could be checked. Other temperatures are nearly unchecked, and the cold values can be much lower still, as Si₃N₄'s was at 100 K.", "numerical_tests": "In tests on three to fourteen oxide cells each, other k-points, a higher cutoff or HSE06 moved the value at 300 K by under 2%. Twice the atoms moved Al₂O₃'s by 2%, and SiO₂'s by −1 ± 8%. VASP's force constants, with our own sum, agreed within 3% in two cells.", "cautions": ["Some of these results are doubtful; see the notes after them."], "at_300_k_w_per_m_k": 0.888, "its_standard_error_over_the_cells": 0.02, "by_cell_at_300_k_w_per_m_k": {"1": 0.882, "2": 0.948, "3": 0.891, "4": 0.881, "5": 0.837}, "thermal_diffusivity_at_300_k_mm2_per_s": 0.344, "by_temperature_w_per_m_k": {"100 K": 0.401, "150 K": 0.577, "200 K": 0.713, "250 K": 0.814, "300 K": 0.888, "400 K": 0.982, "500 K": 1.04, "600 K": 1.07}, "notes_on_the_results": {"cautions": ["In cells 2 and 3, some interpolated modes away from Γ are imaginary, and are left out."]}}, "minimum_thermal_conductivity": {"method": "Cahill and Pohl's formula, for comparison, with the speeds of sound from Voigt's averages of VASP's r²SCAN+rVV10 elastic constants. For those a learned potential proposed how the ions follow a strain.", "known_error": "For about 75 oxides and nitrides, the value at 300 K was a median 1.0 times the measured one, and 0.7 to 1.6 for eight in ten. Such cells' Young's moduli average about a fifth under the measured ones, so the speeds are probably a tenth low.", "longitudinal_and_transverse_speeds_km_per_s": [4.98, 2.66], "at_300_k_w_per_m_k": 0.98, "at_high_temperature_w_per_m_k": 1.1}, "thermodynamics": {"method": "Our harmonic sums over the same r²SCAN+rVV10 modes of our DFT code, at constant volume.", "known_error": "They weren't checked against measurements. They leave out anharmonicity, expansion, the glass transition and the configurational entropy.", "heat_capacity_j_per_g_k": {"100 K": 0.143, "150 K": 0.22, "200 K": 0.282, "250 K": 0.328, "300 K": 0.363, "400 K": 0.407, "500 K": 0.433, "600 K": 0.448}, "vibrational_entropy_at_300_k_j_per_k_and_mole_of_atoms": 18.9, "zero_point_energy_mev_per_atom": 71.1}, "vibrations": {"method": "Our sums over the same harmonic r²SCAN+rVV10 modes and Allen–Feldman diffusivities of our DFT code, with the cells pooled. A participation ratio is 1 where all atoms share a mode's energy equally.", "known_error": "They weren't checked against measurements. In four cells of various glasses, VASP's wavenumbers agreed within about 5 cm⁻¹ (root mean square). So small a cell describes the lowest band poorly, and overstates a localised mode's participation ratio.", "columns": ["per cent of the modes", "their mean diffusivity in mm²/s", "per cent of the conductivity at 300 K", "their mean participation ratio at Γ", "per cent of the infrared intensity at Γ, by the Born charges of every cell"], "by_wavenumber_per_cm": {"0 to 50": [1.5, 0.926, 5.5, 0.16, 0.1], "50 to 100": [6.6, 0.475, 12.1, 0.21, 0.8], "100 to 150": [8.8, 0.373, 12.5, 0.26, 1.5], "150 to 200": [8.3, 0.341, 10.5, 0.35, 2.9], "200 to 250": [8.1, 0.31, 8.9, 0.41, 5.9], "250 to 300": [7.6, 0.309, 8.0, 0.41, 9.5], "300 to 350": [7.8, 0.33, 8.2, 0.41, 10.8], "350 to 400": [7.2, 0.322, 7.0, 0.39, 9.9], "400 to 450": [7.2, 0.301, 6.0, 0.37, 11.2], "450 to 500": [7.3, 0.295, 5.6, 0.35, 11.3], "500 to 550": [6.3, 0.29, 4.3, 0.33, 8.9], "550 to 600": [5.5, 0.286, 3.4, 0.3, 7.5], "600 to 650": [4.3, 0.309, 2.6, 0.29, 6.4], "650 to 700": [3.3, 0.295, 1.7, 0.3, 4.1], "700 to 750": [2.8, 0.341, 1.5, 0.28, 2.0], "750 to 800": [3.0, 0.272, 1.1, 0.23, 2.2], "800 to 850": [2.5, 0.232, 0.7, 0.18, 2.2], "850 to 900": [1.3, 0.212, 0.3, 0.09, 1.8], "900 to 950": [0.6, 0.203, 0.1, 0.04, 0.9], "950 to 1000": [0.1, 0.025, 0.0, 0.03, 0.1]}}, "dielectric_response": {"method": "Perturbation theory in r²SCAN+rVV10 by our DFT code, on a shifted 2×2×2 mesh, with the ions' part from the harmonic modes at Γ. One soft mode can dominate that part in a cell, so these are medians over every cell.", "known_error": "These weren't themselves checked against measurements. In 356 oxide cells both constants were a median 2% above those of a method in VASP, whose static constant erred by about 25% against measured oxides. That one was 1.6 to 1.8 times too high for five of nine films with much La or Zr, and only 0.4 to 0.6 of the four highest measured constants, those of Nb₂O₅, SrTa₂O₆, LaLuO₃ and a bismuth borate.", "electronic_dielectric_constant": 4.82, "static_dielectric_constant": 22.2, "mean_born_charges_e": {"Hf": 5.22, "O": -2.55, "Ti": 4.87}}, "notes_on_the_results": {"remarks": ["One melt gave no relaxation. The relaxation stalled."]}, "run_times": ["r²SCAN+rVV10 relaxation, perturbation theory with a field and Allen–Feldman sums in our DFT code, 5 runs (102 atoms): 755 to 844 s each on 16 vCPUs (AMD EPYC)."]}